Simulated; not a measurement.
{"fragment": "O", "formula": "O", "covered_by": "Cl*, 8 in the cell, or 7.2 a nm²", "face": "Mo(321)", "about": "Part of a network of reactions for the thermal atomic layer deposition of Mo on itself. The slab was cut from the crystal at rev-vdW-DF2's lattice (a = 3.149 Å), and is 8.2 Å thick, with its lowest 45% of atoms held. It has narrow (110) terraces, between close-packed steps. In rev-vdW-DF2's tests of this slab with Cl, CO and an adatom, a finer k-mesh than the energies' moved an energy of adsorption by up to 0.02 eV (0.9%), a wider cell (where the site was the same) by 0.010 eV (0.5%), and more held layers by 0.007 eV (0.4%), where the percentages are of those energies' mean size.", "method": "Plane-wave PAW DFT in our DFT code. rev-vdW-DF2 made the structures and vibrations, from starts that learned potentials proposed, and r²SCAN+rVV10, optB88-vdW and RPBE are single points on those structures. optB88-vdW is close kin to rev-vdW-DF2, so their agreement shows little. RPBE has no dispersion, so it binds large fragments too weakly, to the slab and to each other. A star marks what is adsorbed. Energies are electronic, with no zero-point energy unless they say so. PET-MAD ran with D3 dispersion. The slab is Mo66, with its lowest 30 atoms held, in a cell of 1.11 nm² by 22.5 Å, with a dipole correction. Its k-mesh is 2×2 shifted for structures and 3×3 for energies, which are extrapolated from a Gaussian smearing of 0.2 eV. Each energy had a search for lower electronic states. rev-vdW-DF2's also tested for a magnet, and the other methods have spin only where it found one. In a bond or a structure the slab's atoms are marked (s) and the layer's (l), and z is from the slab's highest atom under the layer alone. Atoms count as bonded within 1.22 times the sum of their covalent radii plus 0.1 Å, and hollows of different stacking aren't told apart. Wavenumbers are with the slab held still, so by the reduced mass the stretch of a bond to one of its atoms is too low, by up to about half where that atom is much the lighter. The layer is held still too, so the stretch of a heavy atom's bond to one of its light atoms can be several times too low. The layer's copies are spectators, and whatever the equation names is added to them. Every structure has that same count, which stay whole on the slab but are arranged anew, and its energy is taken against the layer alone, as its own search arranged it, which needn't be the lowest way. What is added can squeeze the spectators into the rest of a small cell, which can cost more than on a wide face at this coverage. Only a metal atom that is added, bare or in a complex, may bond to spectators, and not if one of its ligands is their like. Any other bond to one counts as another species, and so as another step. Whether such a layer would form, or last at a process's temperature, isn't tested here.", "the_layer_alone_in_rev-vdW-DF2": {"copies_by_their_bonds": {"Cl to 2 Mo": 5, "Cl to 3 Mo": 3}}, "known_errors": ["Against 9 binding energies of H, O and small molecules on Ru, Rh and Ir, derived from measurements, the mean absolute error was 0.33 eV (29% of the mean size) in rev-vdW-DF2, 0.49 (43%) in r²SCAN+rVV10, 0.33 (29%) in optB88-vdW and 0.29 (25%) in RPBE. In rev-vdW-DF2, all of them were too strong. RPBE's error is mostly that of NH₃ and two alkanes, which it binds too weakly or not at all. In rev-vdW-DF2, 7 differences between them of over 0.2 eV (0.61 on average) were 25% off, and 100% had the right sign. So rev-vdW-DF2 missed our pass mark (0.2 eV and 25%, with differences under 50% off and 85% right in sign). Trends between faces are barely tested. No measured case had a halogen, a precursor or a large ligand, or was on Mo or a compound.", "That check is of clean faces. Among spectators only two values were checked, water's binding among O on Ru and CO's barrier to burning among O on Rh (with 0.44 of a layer, against the measured 0.5), and the mean absolute error was 0.18 eV (20% of the mean size) in rev-vdW-DF2, 0.33 (37%) in r²SCAN+rVV10, 0.18 (21%) in optB88-vdW and 0.27 (30%) in RPBE. These are too few for a pass.", "A lower arrangement may exist. A fragment that is no step's reactant has seldom had such a start.", "Of 161 random states and tops on covered faces, a search twice as long from another seed found one lower by over 0.1 eV for 29 (18%), by 1.12 eV at most, and only a higher one for 25. It found one for 1 of the 2 that had none.", "In 14 random cases with no spin in the narrower cells, VASP's r²SCAN+rVV10 gave the saddles' heights over their two ends within 0.008 eV of this program's on average (1.0% of their mean size), and 0.04 eV at worst."], "search": "The learned potential PET-MAD relaxed 68 starts, and then 48 changes to the lowest. Some were set aside, as it bonded to a spectator (3 starts). Another learned potential relaxed the lowest again. DFT relaxed 5 of the proposed structures.", "reaction": "H2O(g) → O* + H2(g)", "its_energy_eV": {"covered": {"rev-vdW-DF2": -1.33, "r²SCAN+rVV10": -1.44, "optB88-vdW": -1.37, "RPBE": -0.76, "range": "0.68 eV, 56% of their mean size (0.11 eV without RPBE)", "signs": "agree"}, "clean": {"rev-vdW-DF2": -1.82, "r²SCAN+rVV10": -1.94, "optB88-vdW": -1.89, "RPBE": -1.43}}, "rise_from_the_clean_face_eV": {"rev-vdW-DF2": 0.49, "r²SCAN+rVV10": 0.5, "optB88-vdW": 0.51, "RPBE": 0.66, "range": "0.17 eV, 31% of their mean size (0.02 eV without RPBE)", "signs": "agree"}, "in_rev-vdW-DF2": {"bonded": "O to 3 Mo", "bonded_on_the_clean_face": "O to 3 Mo", "bonds_to_the_slab_Å": {"O1–Mo(s)": [2.01, 2.03, 2.06]}, "bader_charge_e": -1.06, "work_function_eV": {"the_layer_alone": 5.08, "with_it": 5.11}, "wavenumbers_cm-1": "377 388 508", "to_the_nearest_spectators_Å": ["O1–Cl(l) 3.30", "O1–Cl(l) 3.42", "O1–Cl(l) 4.00"], "structure_Å": "O1 0.00 0.00 0.00; Mo(s) -1.12 -0.76 -1.56; Mo(s) 1.80 -0.15 -0.90; Mo(s) -0.13 1.83 -0.88; Cl(l) -0.86 2.89 1.36; Cl(l) -3.18 0.66 1.08; Cl(l) -2.40 -2.50 2.00"}, "run_times": ["a search for a fragment's layers with the learned potential PET-MAD (84 atoms): 1,745 s on 16 vCPUs (AMD EPYC).", "anneals by molecular dynamics, and relaxations with a learned potential, and not DFT (74 atoms): 164 s on one shared H100.", "relaxations with a learned potential, and not DFT, 2 runs (74 to 75 atoms): 1 s each on one shared H100.", "rev-vdW-DF2 relaxation of a slab in our DFT code, 10 runs (74 to 75 atoms): 61 to 136 s each on 16 vCPUs (AMD EPYC).", "rev-vdW-DF2 single point on a slab in our DFT code, with a search for lower electronic states, 4 runs (74 to 75 atoms): 55 to 802 s each on 16 vCPUs (AMD EPYC, Intel Xeon).", "a search for a fragment's poses with the learned potential PET-MAD (67 atoms): 57 s on 16 vCPUs (AMD EPYC).", "a search for a fragment's poses among spectators with the learned potential PET-MAD (75 atoms): 418 s on 16 vCPUs (Intel Xeon).", "r²SCAN+rVV10 single point on a slab in our DFT code, with a search for lower electronic states, 2 runs (74 to 75 atoms): 130 to 205 s each on 16 vCPUs (AMD EPYC).", "optB88-vdW single point on a slab in our DFT code, with a search for lower electronic states, 2 runs (74 to 75 atoms): 68 to 99 s each on 16 vCPUs (Intel Xeon).", "RPBE single point on a slab in our DFT code, with a search for lower electronic states, 2 runs (74 to 75 atoms): 41 to 69 s each on 16 vCPUs (AMD EPYC).", "rev-vdW-DF2 force constants of an adsorbate by finite differences in our DFT code (75 atoms): 282 s on 16 vCPUs (Intel Xeon)."]}